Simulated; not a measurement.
{"formula": "AuS2O6F2", "space_group": "P-1", "property": "electric field gradients and quadrupole couplings", "method": {"name": "r²SCAN+rVV10", "program": "dft", "known_error": "These runs use the DFT code's usual PAW data, as the ground state did."}, "notes": ["The gradients are for atoms at rest. Vzz is the tensor's principal value of largest size. A coupling is the size of eQVzz/h, for the isotope's tabulated quadrupole moment Q (Stone, IAEA, INDC(NDS)-0833, 2021). A site's number counts its element's sites in the structure's order.", "Spin–orbit coupling is left out, which can move the gradients at and beside Au. In our tests it moved some heavy elements' by next to nothing, and Bi's in Bi₂Se₃ by over half.", "The gradients are those of the magnetic state, whose order, uneven filling of the orbitals or slight distortion can give a site a gradient or an asymmetry that the structure's symmetry forbids. Where it makes a site's atoms differ, the largest is given. An NQR line leaves out the hyperfine field of that order, which would split it.", "The remaining notes are on the crystal's structure and ground state.", "Without a U, the gap in r²SCAN+rVV10 of a compound with moments on an open d shell can be several times too narrow.", "r²SCAN+rVV10 can choose the wrong magnetic order, or give one to a crystal that really has none."], "caution": "The crystal's structure or ground state is in some doubt; see the notes after the results.", "structure": {"cell": {"a": 4.863, "b": 5.053, "c": 6.986, "alpha": 91.05, "beta": 96.29, "gamma": 114}, "sites": [["Au", "1a", 0, 0, 0], ["S", "2i", 0.3306, 0.6906, 0.7497], ["O", "2i", 0.0537, 0.6778, 0.8229], ["O", "2i", 0.3677, 0.4255, 0.7577], ["O", "2i", 0.4033, 0.0407, 0.1828], ["F", "2i", 0.2728, 0.7379, 0.5319]], "relaxed_in": "r²SCAN+rVV10", "starting_structure": "a calculated one from the Alexandria database"}, "values": {"sites": {"Au": {"Vzz_1e21_V_per_m2": -6.89, "asymmetry": 0.31, "Vzz_axis": "at 90° to its shortest bond (to O)", "isotope": "197Au", "quadrupole_coupling_size_MHz": 91.1, "highest_NQR_line_MHz": 46.3}, "S": {"Vzz_1e21_V_per_m2": 8.43, "asymmetry": 0.5, "isotope": "33S", "quadrupole_coupling_size_MHz": 14.1, "highest_NQR_line_MHz": 7.36}, "O1": {"Vzz_1e21_V_per_m2": 13.9, "asymmetry": 0.38, "isotope": "17O", "quadrupole_coupling_size_MHz": 8.59, "highest_NQR_line_MHz": 2.51}, "O2": {"Vzz_1e21_V_per_m2": 11.7, "asymmetry": 0.15, "isotope": "17O", "quadrupole_coupling_size_MHz": 7.23, "highest_NQR_line_MHz": 2.16}, "O3": {"Vzz_1e21_V_per_m2": 13.9, "asymmetry": 0.43, "isotope": "17O", "quadrupole_coupling_size_MHz": 8.6, "highest_NQR_line_MHz": 2.5}, "F": {"Vzz_1e21_V_per_m2": 24.5, "asymmetry": 0.01}}}, "ground_state": {"method": "r²SCAN+rVV10", "program": "dft", "energy_above_hull_meV_per_atom": 34, "magnetic_order": "antiferromagnetic"}, "notes_on_the_results": {"notes": ["By Löwdin's projections in the DFT code, Au's d orbitals hold 9.28 electrons, and dxy + dx²−y² − (dxz + dyz)/2 − dz² is −0.48, with z along the axis of Vzz. These counts move charge from anions to cations, so they compare only between sites with like neighbours, and to about 0.03 electron. A positive imbalance makes Vzz more positive, but uneven p orbitals, which aren't counted, often outweigh it.", "The gradient at Au is less sure than the known error says. Those of linear gold(I) were 11 to 38% too small, and those of square-planar gold(III) up to 1.9 mm/s off, most of all where the measured one is near zero.", "The remaining notes are on the crystal's structure and ground state.", "The crystal's relaxation began in space group P-3 with 11 atoms in the primitive cell, and didn't keep that symmetry.", "Against the structure on which the magnetic orders were first compared, the lowest one's relaxation strains the crystal by up to 9.7% and shifts atoms by up to 0.58 Å."]}, "run_times": {"this_property": ["r²SCAN+rVV10 single point with electric field gradients (22 atoms, 144 k-points, spin-polarised): 35 s on 16 vCPUs (Intel Xeon).", "r²SCAN+rVV10 single point (22 atoms, 144 k-points, spin-polarised): 69 s on 16 vCPUs (AMD EPYC).", "Together these used 28 vCPU-minutes."]}}